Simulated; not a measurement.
{"formula": "SrLa2Co", "space_group": "R3m", "property": "Bader charges", "method": {"name": "r²SCAN, with Bader's analysis of the density", "program": "our DFT code", "known_error": "In our tests on over 100 crystals, our DFT code's and VASP's mean charges of an element differed by 0.01 e in the median, and by about 0.3 e at most, in perchlorates, where our DFT code's match a calculation with all the electrons."}, "notes": ["A Bader charge is not an oxidation state: in a salt it's usually smaller, and in an alloy it also counts how the atoms share the space.", "Our own script averages the atoms' charges, and gives any maximum of the density on a bond between two like atoms of a non-metal or metalloid to those atoms.", "Electrons between the atoms, as in an electride, count as an atom's unless the density has a maximum there.", "The remaining notes are on the crystal's structure and ground state.", "r²SCAN can give a metal moments that are too large, or that the real one lacks, and can choose the wrong order."], "caution": "Some of these results are doubtful; see the notes after them.", "structure": {"cell": {"a": 4.119, "c": 30.017}, "sites": [["Sr", "3a", 0, 0, 0], ["La", "3a", 0, 0, 0.2166], ["La", "3a", 0, 0, 0.4543], ["Co", "3a", 0, 0, 0.8362]], "relaxed_in": "r²SCAN", "starting_structure": "a calculated one from the Alexandria database"}, "values": {"mean_charges_e": {"Sr": null, "La": 0.69, "Co": -1.58}, "mean_basin_volumes_Å3": {"Sr": null, "La": 36.3, "Co": 26.6}, "electrons_outside_the_atoms_per_formula_unit": null}, "ground_state": {"method": "r²SCAN", "program": "our DFT code", "energy_above_hull_meV_per_atom": null, "magnetic_order": "ferromagnetic", "kind_of_order_is_decided_in_this_method": false}, "notes_on_the_results": {"notes": ["The density has maxima away from the nuclei, whose electrons belong to no atom.", "Some are so faint that a small change of the density could remove them. Sr has +0.29 e with them and about +0.19 without, so its charge is not settled.", "For the same reason we give no value for the electrons outside the atoms or Sr's mean volume.", "The remaining notes are on the crystal's structure and ground state.", "The magnetic order is undecided, since a rougher run with opposed spins, which are slight within the atomic spheres, ended near or below parallel spins and wasn't followed up."]}, "run_times": {"this_property": ["Our DFT code, r²SCAN single point with Bader charges (4 atoms, 2,000 k-points, spin-polarised): 65 s on 16 vCPUs (Intel Xeon)."]}}